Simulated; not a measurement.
{"formula": "Tl2Hg3S4", "space_group": "C2/c", "property": "relaxed structure and ground state", "method": {"name": "vdW-DF3-opt2", "program": "VASP 6.6.1", "in_general": "The crystal is relaxed with density functional theory in VASP, a plane-wave PAW code, using vdW-DF3-opt2, a nonlocal van der Waals functional, with spin. DFT starts from a learned potential's guess (PET-MAD or PET-OMat) where that lies near the starting structure, and from the starting structure too where the guess goes far. A few collinear magnetic orders are tried wherever a moment survives, and the relaxation keeps the starting symmetry unless such an order lowers it. All this is at 0 K, for perfectly ordered crystals, without zero-point energy, spin–orbit coupling or a Hubbard U. VASP gives the energies, forces and stresses, and our own optimiser moves the atoms and the cell, with the stress corrected for the finite cutoff.", "caveats": ["Spin–orbit coupling, which is left out, may narrow this gap. In our tests on 202 insulators with thallium, pooled over methods from PBE and r²SCAN to hybrids and G₀W₀, it took 0.15 eV off the gap in the median, and up to 1.0."]}, "values": {"volume_Å3_per_atom": 25.9, "density_g_per_cm3": 8.11, "formation_energy_eV_per_atom": -0.239, "band_gap_eV": 1.38, "least_direct_gap_eV": 1.6, "magnetic_order": "none"}, "structure": {"cell": {"a": 11.616, "b": 6.754, "c": 13.116, "beta": 115.03}, "sites": [["Tl", "8f", 0.1752, 0.0786, 0.051], ["Hg", "4e", 0, 0.1249, 0.25], ["Hg", "8f", 0.059, 0.3876, 0.6525], ["S", "8f", 0.0885, 0.3496, 0.4274], ["S", "8f", 0.181, 0.1122, 0.7561]], "relaxed_in": "vdW-DF3-opt2", "starting_structure": "a measured one from the Crystallography Open Database", "before_relaxation": {"space_group": "C2/c", "cell": {"a": 11.493, "b": 6.695, "c": 12.937, "beta": 114.98}, "sites": [["Tl", "8f", 0.174, 0.0785, 0.0494], ["Hg", "4e", 0, 0.1252, 0.25], ["Hg", "8f", 0.0616, 0.3869, 0.6522], ["S", "8f", 0.0871, 0.3527, 0.4256], ["S", "8f", 0.1787, 0.1093, 0.7566]]}}, "measured": ["Measured at an unlisted temperature: a = 11.493 Å, b = 6.695 Å, c = 12.937 Å and β = 114.98° (Johnsen et al., Chemistry of Materials, 2011; COD 4000817). The relaxed volume is 3.3% larger. In the measured cell, the relaxed fractional coordinates put every atom within 0.04 Å of its measured place."], "notes_on_the_results": {"notes": ["Relaxed Tl₂Hg₃S₄: space group C2/c, 18 atoms in the primitive cell, 25.90 Å³ per atom, 8.11 g/cm³", "Neighbours: Tl has 4 S at 2.96 to 3.26 Å, 1 Tl at 3.48 Å and 1 Hg at 3.57 Å [TlS₄, all to one side, with angles of 71 to 159°; 1 more S at 3.68 Å]. Hg1 has 4 S (2 at 2.60 and 2 at 2.62 Å) [HgS₄ tetrahedron, angles 105 to 113°]. Hg2 has 4 S (2 at 2.38, 1 at 3.12 and 1 at 3.13 Å, the nearest two 167° apart), 1 Hg at 3.37 Å and 1 Tl at 3.57 Å [HgS₄, with angles of 85 to 167°]. S1 has 3 Hg (1 at 2.38, 1 at 2.60 and 1 at 3.12 Å, the nearest two 96° apart) and 2 Tl at 3.06 and 3.26 Å. S2 has 3 Hg (1 at 2.38, 1 at 2.62 and 1 at 3.13 Å, the nearest two 101° apart) and 2 Tl at 2.96 and 3.16 Å.", "Formation energy: −0.239 eV per atom, from hcp Tl (space group P6_3/mmc), bcc Hg (space group Im-3m; vdW-DF3-opt2 puts this form 17 meV per atom lower than α-Hg) and orthorhombic S₈ (space group Fddd).", "Magnetism: no moments survive from a start with parallel spins.", "Band gap (vdW-DF3-opt2): 1.38 eV, indirect, from a point near k = (0.68, 0.41, −0.22) to Γ. The least direct gap is 1.60 eV, at Γ. Spin–orbit coupling, which is left out, may narrow this gap. In our tests on 202 insulators with thallium, pooled over methods from PBE and r²SCAN to hybrids and G₀W₀, it took 0.15 eV off the gap in the median, and up to 1.0. Here k is in the reciprocal axes of the conventional cell."]}, "run_times": {"this_calculation": ["VASP, vdW-DF3-opt2 single point (18 atoms, 15 k-points, spin-polarised, light settings): 2.1 min on 32 vCPUs (AMD EPYC).", "The learned potential PET-OMat, finite-difference Hessian to precondition DFT's relaxation, 2 runs (18 atoms): 9 to 10 s each on 4 vCPUs (AMD EPYC).", "VASP, vdW-DF3-opt2 relaxation, 2 runs (18 atoms): 4.8 min (15 k-points, 4 steps) and 5.8 min (50 k-points, 3 steps) on 32 vCPUs.", "VASP, vdW-DF3-opt2 single point with band energies (18 atoms, 24 k-points, bands at 156 k-points): 11 min on 32 vCPUs (Intel Xeon).", "Together these used 13 vCPU-hours."]}}